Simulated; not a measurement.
{"material": "amorphous La₆₈Zr₃₂ oxide", "family": "amorphous high-κ oxides", "design": {"base": "La", "second": "Zr", "second_percent": 32, "third": null, "third_percent": 0, "fourth": null, "fourth_percent": 0, "nitrogen": 0}, "nominal_atomic_percent": {"La": 25.56, "O": 62.41, "Zr": 12.03}, "method": "One cell of this glass, which learned potentials quenched from the melt and DFT then relaxed. One cell's values scatter about the glass's. Springs kept the hot anions from pairing. So fast a quench leaves more disorder than a real glass has, and the composition may really crystallise or unmix. VASP then calculated the cells in r²SCAN+rVV10 at one k-point, without spin. A cell counts as relaxed if no force is over 0.15 eV/Å. A learned potential proposes how the ions follow a strain or a field, and directions in which it slides are pinned. That can leave one cell's modulus a fifth too high. The moduli are Voigt's averages, an upper bound. Neighbours are counted within 1.32 times the cation's usual distance to its three nearest anions, and their means are over the cations. The mean bond length averages each kind of bond's median. The formation energy is from the elements' crystals and molecules, whose runs had their own cutoff and k-meshes, with no correction. The electrons' responses are plain r²SCAN's. The spectrum is of independent electrons on a finer mesh, with the empty bands raised by HSE06's shift. Tauc's line is fitted where α is 30,000 to 200,000 per cm, and no gap is given where it ends well below the cells' lowest transitions. The index is at 633 nm, from ε∞ in a finite field, with that spectrum's dispersion.", "check_against_measurements": {"summary": "Against measurements on dense films and bulk glasses of oxides and oxynitrides, this method's mean error, and its root-mean-square error in a change, were: density 1% low and 5% (45 cases); Young's modulus 18% low and 21% (29 cases); index 1% high and 3% (34 cases); dielectric constant κ 3% low and 37% (76 cases); Tauc gap 13% low and 23% (31 cases, and 1 with no value). Over amorphous materials of all sorts, they were 1% high and 2% for 50 bond lengths, and 1% high and 13% for 53 coordination numbers. No formation energy or thermal conductivity was compared.", "properties": {"density": {"bar": "met", "least_change_taken_as_resolved": "12%"}, "Young's modulus": {"bar": "missed, with an error in a change of 21% (23% among films), against a bar of 11% and 64% for predicting no change", "least_change_taken_as_resolved": "26%"}, "refractive index": {"bar": "missed, with an error in a change of 4.1% among films, against a bar of 3.5% and 19% for predicting no change", "least_change_taken_as_resolved": "7%"}, "dielectric constant κ": {"bar": "missed, with an error in a change of 37% (45% among films), against a bar of 15% and 90% for predicting no change", "least_change_taken_as_resolved": "57%"}, "Tauc gap": {"bar": "missed, with an error in a change of 23%, against a bar of 9% and 39% for predicting no change", "least_change_taken_as_resolved": "26%"}, "mean bond length": {"bar": "missed, with an error in a change of 2.7% among films, against a bar of 2% and 22% for predicting no change", "least_change_taken_as_resolved": "4%"}, "mean coordination number": {"bar": "missed, with an error in a change of 13% (15% among films), against a bar of 10% and 69% for predicting no change", "least_change_taken_as_resolved": "17%"}}}, "known_limit": "In the comparison with measurements, five of nine films with much La or Zr had a calculated κ of 1.6 to 1.8 times the measured one, though two of LaLuO₃ had a third too little. So a rise in κ that comes from adding either may not be real.", "atoms_in_the_cell": {"La": 26, "O": 63, "Zr": 12}, "density_g_per_cm3": 5.802, "youngs_modulus_gpa": 74.776, "mean_coordination": 6.395, "mean_bond_length_angstrom": 2.364, "formation_energy_ev_per_atom": -3.693, "bulk_modulus_gpa": 78.156, "shear_modulus_gpa": 27.89, "failures": [], "structure_from_the_learned_potential": {"cubic_cell_side_angstrom": 11.795, "positions_angstrom": {"La": [[4.063, 4.601, 3.438], [0.482, 4.048, 10.141], [0.385, 4.024, 3.229], [6.008, 5.06, 6.883], [7.44, 10.621, 2.009], [4.038, 10.861, 3.167], [6.43, 5.457, 10.933], [0.458, 0.25, 4.36], [8.925, 0.025, 6.533], [1.369, 6.139, 6.284], [1.183, 7.653, 3.059], [8.608, 2.681, 9.56], [8.644, 1.897, 3.717], [3.833, 8.361, 0.543], [5.395, 11.225, 10.577], [11.157, 9.028, 7.351], [9.246, 10.377, 10.212], [6.105, 2.253, 1.332], [2.353, 1.728, 0.925], [2.708, 2.356, 7.105], [3.505, 6.452, 8.893], [0.354, 7.909, 11.032], [11.053, 3.002, 6.776], [7.287, 8.365, 7.577], [5.303, 11.348, 7.04], [9.631, 5.393, 1.189]], "O": [[1.739, 5.914, 10.83], [2.022, 11.592, 2.382], [11.673, 5.99, 2.007], [11.29, 0.65, 2.053], [9.258, 8.22, 8.976], [0.595, 2.071, 8.679], [4.521, 3.393, 5.653], [2.674, 8.448, 10.298], [5.772, 8.661, 3.121], [1.555, 8.943, 1.048], [8.607, 8.647, 2.752], [8.384, 1.209, 1.514], [5.831, 6.251, 4.334], [9.041, 8.545, 5.846], [7.916, 4.985, 9.296], [1.992, 5.537, 4.189], [3.984, 6.514, 6.337], [4.401, 10.011, 8.811], [2.822, 3.383, 10.841], [3.27, 6.547, 1.854], [4.108, 2.151, 2.848], [4.405, 6.449, 11.064], [10.516, 6.167, 10.693], [4.953, 4.282, 0.808], [5.612, 9.184, 6.026], [7.436, 10.868, 11.438], [10.443, 11.318, 8.336], [10.045, 3.361, 2.434], [6.481, 2.934, 10.697], [7.313, 6.359, 1.197], [10.237, 0.938, 10.678], [3.073, 8.803, 4.121], [11.32, 7.712, 4.863], [4.581, 1.273, 8.685], [5.824, 6.806, 8.489], [7.399, 10.712, 8.213], [1.27, 2.3, 5.396], [11.622, 9.83, 3.042], [4.463, 1.302, 11.621], [4.901, 10.36, 0.89], [11.092, 4.852, 5.288], [8.301, 6.088, 6.879], [9.325, 3.552, 11.606], [6.595, 3.119, 3.524], [10.963, 6.634, 7.407], [1.833, 8.275, 7.472], [1.866, 11.57, 8.149], [10.732, 9.72, 0.157], [0.256, 2.882, 0.394], [10.442, 1.493, 5.081], [8.987, 2.117, 7.389], [4.749, 4.313, 8.772], [10.986, 10.557, 5.637], [8.844, 11.133, 3.965], [0.393, 9.724, 9.466], [2.33, 3.947, 1.877], [3.952, 0.392, 5.294], [8.775, 6.083, 3.765], [6.053, 0.332, 3.054], [1.128, 0.019, 11.328], [1.827, 4.548, 7.842], [10.403, 4.167, 8.739], [6.773, 0.991, 5.756]], "Zr": [[3.107, 5.104, 0.376], [7.21, 7.154, 3.001], [9.587, 6.045, 8.859], [0.355, 10.711, 1.202], [4.588, 2.722, 10.035], [4.638, 7.883, 4.932], [0.263, 0.242, 9.441], [9.943, 9.441, 4.154], [2.394, 9.695, 8.737], [10.268, 1.942, 0.732], [9.774, 6.417, 5.482], [5.329, 1.815, 4.552]]}}, "structure_relaxed_by_dft": {"cubic_cell_side_angstrom": 11.782, "positions_angstrom": {"La": [[4.066, 4.59, 3.452], [0.515, 4.058, 10.102], [0.386, 4.004, 3.252], [6.029, 5.041, 6.913], [7.424, 10.58, 1.992], [4.035, 10.842, 3.165], [6.441, 5.414, 10.932], [0.465, 0.266, 4.348], [8.903, 0.023, 6.526], [1.363, 6.128, 6.301], [1.182, 7.644, 3.071], [8.601, 2.679, 9.541], [8.634, 1.868, 3.702], [3.834, 8.344, 0.591], [5.38, 11.162, 10.555], [11.153, 9.026, 7.341], [9.25, 10.36, 10.203], [6.101, 2.222, 1.306], [2.341, 1.728, 0.932], [2.722, 2.386, 7.074], [3.552, 6.499, 8.897], [0.353, 7.903, 11.031], [11.031, 2.998, 6.766], [7.274, 8.381, 7.575], [5.277, 11.333, 7.019], [9.648, 5.395, 1.188]], "O": [[1.753, 5.933, 10.85], [2.031, 11.568, 2.376], [11.673, 6.001, 2.01], [11.324, 0.697, 2.043], [9.238, 8.212, 8.983], [0.597, 2.069, 8.639], [4.529, 3.377, 5.646], [2.678, 8.474, 10.314], [5.743, 8.631, 3.082], [1.551, 8.934, 1.063], [8.592, 8.64, 2.768], [8.379, 1.163, 1.506], [5.832, 6.23, 4.309], [9.031, 8.559, 5.858], [7.889, 4.967, 9.246], [1.995, 5.538, 4.204], [4.023, 6.512, 6.352], [4.406, 9.963, 8.779], [2.821, 3.393, 10.837], [3.275, 6.527, 1.891], [4.109, 2.113, 2.823], [4.421, 6.446, 11.086], [10.509, 6.164, 10.678], [4.96, 4.259, 0.812], [5.616, 9.174, 5.995], [7.409, 10.775, 11.403], [10.427, 11.313, 8.323], [10.039, 3.35, 2.44], [6.459, 2.859, 10.644], [7.357, 6.393, 1.133], [10.209, 0.962, 10.656], [3.063, 8.797, 4.14], [11.3, 7.717, 4.862], [4.545, 1.262, 8.635], [5.85, 6.812, 8.545], [7.38, 10.712, 8.204], [1.268, 2.348, 5.35], [11.599, 9.835, 3.038], [4.427, 1.269, 11.584], [4.909, 10.348, 0.899], [11.063, 4.854, 5.294], [8.285, 6.098, 6.863], [9.179, 3.541, 11.651], [6.588, 3.106, 3.504], [10.949, 6.638, 7.408], [1.816, 8.249, 7.49], [1.867, 11.56, 8.141], [10.718, 9.723, 0.169], [0.222, 2.931, 0.364], [10.434, 1.501, 5.071], [8.941, 2.132, 7.358], [4.73, 4.295, 8.757], [10.994, 10.558, 5.631], [8.836, 11.128, 3.973], [0.382, 9.728, 9.457], [2.327, 3.939, 1.888], [3.935, 0.403, 5.283], [8.763, 6.074, 3.749], [6.056, 0.312, 3.069], [1.123, 0.026, 11.311], [1.816, 4.534, 7.839], [10.387, 4.168, 8.726], [6.754, 0.972, 5.737]], "Zr": [[3.105, 5.101, 0.394], [7.2, 7.136, 2.964], [9.567, 6.044, 8.847], [0.367, 10.704, 1.208], [4.564, 2.685, 10.007], [4.644, 7.864, 4.907], [0.26, 0.246, 9.422], [9.933, 9.443, 4.153], [2.386, 9.689, 8.73], [10.237, 1.96, 0.732], [9.755, 6.424, 5.464], [5.328, 1.797, 4.53]]}}, "run_times": ["melt and quench on the learned potential PET-MAD-S 1.6 (with VASP's single points, to correct its pressure), 6 runs (96 to 101 atoms): 7,356 to 13,930 s each on 4 vCPUs (AMD EPYC).", "r²SCAN+rVV10 relaxation in VASP, 6 runs (96 to 101 atoms): 693 to 10,953 s each on 16 vCPUs (AMD EPYC, Intel Xeon).", "r²SCAN response to a field in VASP, 4 runs (96 to 101 atoms): 2,155 to 4,112 s each on 16 vCPUs (AMD EPYC, Intel Xeon).", "r²SCAN+rVV10 force constants in VASP, 4 runs (96 to 101 atoms): 1,029 to 2,439 s each on 16 vCPUs (AMD EPYC).", "r²SCAN+rVV10 elastic constants in VASP, 6 runs (96 to 101 atoms): 1,828 to 4,863 s each on 16 vCPUs (AMD EPYC, Intel Xeon).", "HSE06 levels in VASP, 4 runs (96 to 101 atoms): 378 to 626 s each on 16 vCPUs (AMD EPYC, Intel Xeon).", "r²SCAN optical spectrum in VASP, 4 runs (96 to 101 atoms): 1,249 to 2,004 s each on 16 vCPUs (AMD EPYC, Intel Xeon).", "r²SCAN response to a field in VASP (again, by damped steps, as the Born charges had missed their sum rule) (101 atoms): 2,587 s on 16 vCPUs (Intel Xeon)."]}